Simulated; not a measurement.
{"formula": "LaSe", "space_group": "Fm-3m", "property": "relaxed structure and ground state", "method": {"name": "r²SCAN", "program": "VASP 6.6.1", "in_general": "The crystal is relaxed with density functional theory in VASP, a plane-wave PAW code, using r²SCAN, a meta-GGA functional, with spin. DFT starts from a learned potential's guess (PET-MAD or PET-OMat) where that lies near the starting structure, and from the starting structure too where the guess goes far. A few collinear magnetic orders are tried wherever a moment survives, and the relaxation keeps the starting symmetry unless such an order lowers it. All this is at 0 K, for perfectly ordered crystals, without zero-point energy, spin–orbit coupling, a Hubbard U or long-range dispersion forces. VASP gives the energies, forces and stresses, and our own optimiser moves the atoms and the cell, with the stress corrected for the finite cutoff."}, "structure": {"cell": {"a": 6.105}, "sites": [["La", "4a", 0, 0, 0], ["Se", "4b", 0.5, 0.5, 0.5]], "relaxed_in": "r²SCAN", "starting_structure": "a measured one from the Crystallography Open Database", "before_relaxation": {"space_group": "Fm-3m", "cell": {"a": 6.044}, "sites": [["La", "4a", 0, 0, 0], ["Se", "4b", 0.5, 0.5, 0.5]]}}, "values": {"volume_Å3_per_atom": 28.44, "density_g_per_cm3": 6.36, "formation_energy_eV_per_atom": -2.255, "cohesive_energy_eV_per_atom": 5.49, "band_gap_eV": 0.0, "magnetic_order": "none"}, "measured": ["Measured at an unlisted temperature: a = 6.044 Å (Inorganic Materials (USSR) 5, 217, 1969; COD 1539378). The relaxed volume is 3.1% larger."], "notes_on_the_results": {"notes": ["Relaxed LaSe: space group Fm-3m, 2 atoms in the primitive cell, 28.44 Å³ per atom, 6.36 g/cm³", "Neighbours: La has 6 Se at 3.05 Å [LaSe₆ octahedron]. Se has 6 La at 3.05 Å.", "Formation energy: −2.255 eV per atom, from double hcp La (space group P6_3/mmc) and trigonal Se (space group P3_121).", "Cohesive energy: 5.49 eV per atom, from free atoms. The elements' own are La 3.93, Se 2.53. These all leave out spin–orbit coupling, which usually lowers a free atom's energy more than a bound one's, and so would probably lower the crystal's cohesive energy by up to about 0.10 eV per atom.", "Magnetism: no moments. No lower state came from starting with parallel spins. The first, coarse run had moments, which died in the relaxation.", "Band gap (r²SCAN): none, so it is a metal. The density of states at the Fermi level, averaged over about 0.1 eV, is 0.63 per eV per atom."]}, "run_times": {"this_calculation": ["VASP, r²SCAN single point, 3 runs (2 atoms, light settings): from 15 s (5×5×5 k-mesh, spin-polarised) to 29 s (9×9×9 k-mesh) on 4 vCPUs (AMD EPYC), summing to 70 s.", "The learned potential PET-OMat, finite-difference Hessian to precondition DFT's relaxation, 3 runs (2 atoms): 10 to 13 s each on 4 vCPUs (AMD EPYC), summing to 35 s.", "VASP, r²SCAN relaxation, 3 runs (2 atoms, 3 steps): from 80 s (2,000 k-points) to 3.3 min (1,024 k-points, spin-polarised) on 4 vCPUs (AMD EPYC), summing to 6.2 min.", "VASP, r²SCAN single point with band energies (2 atoms, 9×9×9 k-mesh, bands at 72 k-points): 75 s on 4 vCPUs (AMD EPYC).", "Together these used 37 vCPU-minutes."]}}